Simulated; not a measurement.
{"material": "amorphous SiO₂/largely crystalline HfO₂ with an oxide layer of 75% Sc and 25% V", "family": "dipole layers between amorphous silica and largely crystalline hafnia", "design": {"dopant": "V", "codopant": "Sc", "share": 75}, "added_cations_1e14_per_cm2": {"Sc": 5.44, "V": 1.81}, "method": "Learned potentials made this structure. NEP89 quenched the two films, and PET-MAD relaxed them, and then, with every mass set to 25 u, melted the middle of the stack at 5000 K, held it at 3200 K for 4.5 ps, cooled it to 1400 K in 9 ps and then to 100 K, and relaxed it. r²SCAN at 500 eV (PAW, Γ point, dipole correction) then relaxed it for up to 12 steps, towards 0.12 eV/Å. Atoms tagged 0 stayed where the potentials put them, and those tagged 2 moved as one body. The undoped stacks' and crystalline oxides' values were calculated beforehand in the DFT code, with the same PAW files. A threshold shift is the vacuum step of a blank, which is the same stack with a layer of HfO₂, less this stack's.", "check_against_measurements": "This method missed its check: for six elements, differences between mean shifts were 0.32 V off, where 0.25 was allowed and predicting no change gives 0.44. That supports a large change's direction, and not its size. The other quantities are unchecked. Measured with Sc alone, in other stacks: −0.05 V for a whole film of its oxide, with fixed charge taken out (Adachi et al., ECS Transactions 11(4), 157, 2007). No measured shift was compared for V.", "limits": "There is no silicon channel, gate metal or fixed charge, and the layer was put at the interface by hand. The potentials have no explicit long-range electrostatics. PET-MAD's energies favour large dipoles more than r²SCAN's do, so it probably exaggerates differences between layers. The slab's free faces can set its gap. The melt's height is fixed by an assumed volume for each oxide, which the added thickness mostly repeats.", "note": "This is one small glass. Its step scatters from glass to glass by 0.6 to 1.2 V, depending on the layer, so only the mean of many is a prediction. A state's shares are as the DFT code divides it among the atoms, and another division would give other shares.", "zero_of_the_shifts": "The blank only adds HfO₂ to HfO₂, which should shift nothing, yet its vacuum step lies 0.26 ± 0.05 V from that of the stack with no layer, for an unknown cause. So the zero of these shifts is unsure by about that much, and those from the blank were mostly more negative than the measured ones. This layer's mean shift is negative from the blank and positive from the stack with no layer, so the calculation doesn't show which way it moves a threshold.", "threshold_shift_of_all_cells_V": {"mean": -0.195, "standard_error": 0.083, "cells": 126, "mean_from_the_stack_with_no_layer": 0.074}, "r2SCAN": {"vacuum_step_hafnia_less_silica_eV": -1.92, "slab_gap_eV": 2.561, "highest_filled_state_shares": {"O": 0.94, "Si": 0.01, "Hf": 0.03, "Sc": 0.02, "V": 0.0}, "lowest_empty_state_shares": {"O": 0.27, "Si": 0.0, "Hf": 0.03, "Sc": 0.01, "V": 0.68}, "threshold_shift_V": 0.059, "largest_force_left_eV_per_angstrom": 0.099, "dopants": {"Sc": {"effective_coordination_number": 4.93, "oxygen_bond_angstrom": 2.063, "share_of_its_oxygens_on_Si": 0.28, "share_of_its_oxygens_on_Hf": 0.68}, "V": {"effective_coordination_number": 3.84, "oxygen_bond_angstrom": 1.711, "share_of_its_oxygens_on_Si": 0.0, "share_of_its_oxygens_on_Hf": 0.75}}, "Si_O_Si_bridges": 44, "oxygens_on_one_Si": 8, "O_O_bonds": 0}, "structure_from_the_learned_potentials": {"cell_angstrom": [10.5, 10.5, 29.0], "elements": "O O O O Si O Si O O O O O Si O O Si Si Si O Si Si O O O Si O Si O O Si O O O Si O O O O O Si Si O O Si O O O O O Si Si O O O O O O Si Si O Si O O O Si Si O O Si O O Si O Hf Hf O O O O O O O O O O O O Hf O O Hf Hf O O O Hf Hf O O Hf O Hf Hf O Hf Hf Hf Hf O O Hf O Hf O O O O O O O O O O Hf O O O O Hf Hf Hf Hf O O O O Hf O Hf O O Hf O O O Sc O V O O O Sc O O V O Sc Sc O Sc O O Sc O O O", "tags": "0100111100100001010001101111000100100000111011001000101111110001101011012121122222111221122212221112111211211122221211112111212221121222222121111111111111111111111111", "positions_angstrom": [[7.958, 3.794, 7.768], [6.304, 8.722, 10.202], [5.118, 6.359, 5.468], [9.864, 5.05, 6.217], [3.001, 9.462, 9.754], [1.088, 2.631, 10.056], [4.45, 3.978, 10.359], [8.529, 9.187, 11.904], [9.252, 0.925, 7.919], [0.346, 1.408, 5.786], [4.139, 2.909, 11.556], [6.62, 9.999, 7.781], [1.799, 3.466, 8.73], [5.679, 4.941, 7.556], [5.818, 0.955, 5.608], [0.808, 7.226, 12.052], [1.825, 1.175, 6.463], [7.39, 8.116, 11.262], [1.164, 7.209, 6.674], [4.845, 2.131, 6.159], [5.746, 4.946, 5.924], [5.972, 3.698, 9.808], [8.222, 1.12, 13.226], [1.703, 10.051, 6.469], [3.807, 2.107, 12.917], [6.475, 9.457, 13.294], [5.555, 6.479, 13.292], [5.577, 4.863, 13.28], [5.318, 7.782, 7.797], [0.31, 5.913, 7.248], [3.46, 8.271, 6.122], [3.991, 0.472, 13.013], [8.858, 8.914, 8.948], [5.643, 9.071, 8.73], [3.448, 8.163, 10.6], [2.117, 8.838, 8.548], [7.311, 4.863, 5.459], [4.976, 3.59, 5.407], [1.847, 2.175, 7.751], [2.095, 8.552, 6.949], [9.44, 7.499, 9.544], [10.493, 0.833, 11.907], [8.37, 0.694, 10.407], [9.296, 1.217, 6.289], [0.153, 7.615, 10.603], [3.294, 3.814, 9.229], [4.357, 10.012, 9.048], [9.771, 6.56, 8.274], [8.185, 6.971, 10.407], [6.4, 3.652, 8.24], [5.002, 7.804, 6.197], [8.697, 2.614, 5.713], [1.986, 6.171, 11.596], [8.28, 0.032, 5.74], [0.267, 0.033, 9.534], [1.514, 8.53, 12.692], [4.394, 5.561, 10.753], [9.2, 10.48, 9.182], [8.872, 0.354, 11.946], [6.556, 2.413, 18.818], [6.719, 10.214, 6.144], [3.318, 1.574, 5.886], [5.481, 2.404, 7.669], [2.357, 2.435, 13.5], [0.962, 1.048, 10.56], [8.514, 4.124, 6.271], [2.405, 0.226, 10.635], [6.064, 8.851, 5.52], [5.397, 3.941, 14.62], [6.833, 7.124, 12.474], [1.253, 4.799, 7.981], [3.471, 6.737, 11.367], [6.382, 2.566, 21.769], [9.192, 9.514, 19.421], [7.847, 2.564, 23.162], [8.701, 3.035, 17.193], [10.221, 4.085, 19.896], [1.129, 6.067, 21.772], [1.13, 9.571, 21.769], [1.132, 2.57, 21.779], [9.105, 9.58, 21.571], [3.893, 7.82, 23.528], [7.742, 10.366, 18.512], [9.613, 5.916, 17.275], [4.924, 0.721, 19.9], [6.699, 4.312, 23.591], [3.856, 9.581, 21.573], [1.494, 7.992, 18.098], [1.505, 2.018, 16.735], [3.892, 4.318, 23.539], [5.269, 7.815, 22.062], [7.852, 6.063, 23.161], [1.363, 6.01, 18.622], [1.454, 7.819, 23.581], [9.108, 2.567, 21.58], [5.263, 0.817, 22.061], [4.494, 2.808, 19.341], [3.509, 7.026, 17.529], [0.047, 7.896, 19.836], [0.013, 0.82, 22.064], [2.462, 9.977, 18.172], [5.53, 10.498, 14.511], [4.013, 9.361, 19.505], [6.705, 7.814, 23.587], [6.625, 6.281, 19.411], [7.85, 5.014, 16.745], [7.852, 9.568, 23.158], [8.764, 2.725, 19.197], [9.844, 0.944, 19.776], [1.202, 7.569, 16.142], [2.602, 6.067, 23.158], [6.379, 9.566, 21.772], [2.6, 2.568, 23.166], [9.139, 4.318, 23.535], [9.773, 3.223, 14.52], [1.448, 0.816, 23.59], [6.342, 6.219, 17.451], [2.434, 1.954, 19.307], [5.128, 9.43, 17.885], [3.404, 4.277, 18.402], [9.139, 0.816, 23.536], [9.51, 8.512, 14.993], [5.266, 4.605, 20.003], [10.384, 6.381, 15.191], [6.696, 0.817, 23.587], [9.27, 0.556, 15.889], [3.89, 0.82, 23.535], [1.451, 4.32, 23.593], [0.017, 7.819, 22.059], [6.182, 0.656, 17.751], [9.828, 5.97, 19.263], [0.016, 4.316, 22.067], [2.629, 7.959, 19.814], [9.106, 6.069, 21.575], [9.144, 7.82, 23.528], [3.859, 6.064, 21.575], [2.601, 9.571, 23.156], [3.857, 2.572, 21.58], [5.264, 4.313, 22.066], [6.612, 9.174, 15.853], [6.38, 6.062, 21.776], [8.285, 2.128, 15.038], [8.132, 7.534, 19.402], [7.984, 4.801, 19.027], [5.034, 2.445, 14.003], [2.558, 9.671, 13.796], [10.35, 9.302, 17.672], [10.282, 9.73, 15.905], [5.175, 7.646, 19.955], [4.248, 4.478, 15.586], [1.178, 10.291, 15.136], [7.516, 8.128, 14.454], [4.199, 1.679, 17.497], [6.89, 3.782, 15.298], [2.528, 1.25, 17.832], [10.423, 6.517, 13.192], [5.07, 7.961, 16.429], [2.829, 5.235, 16.751], [1.273, 4.873, 15.493], [1.123, 2.969, 14.937], [4.165, 7.103, 12.795], [4.015, 9.304, 15.135], [3.322, 6.059, 19.536], [5.783, 6.958, 14.805], [8.351, 6.161, 15.161], [6.538, 1.223, 15.865]]}, "structure_after_r2SCAN": {"cell_angstrom": [10.5, 10.5, 29.0], "elements": "O O O O Si O Si O O O O O Si O O Si Si Si O Si Si O O O Si O Si O O Si O O O Si O O O O O Si Si O O Si O O O O O Si Si O O O O O O Si Si O Si O O O Si Si O O Si O O Si O Hf Hf O O O O O O O O O O O O Hf O O Hf Hf O O O Hf Hf O O Hf O Hf Hf O Hf Hf Hf Hf O O Hf O Hf O O O O O O O O O O Hf O O O O Hf Hf Hf Hf O O O O Hf O Hf O O Hf O O O Sc O V O O O Sc O O V O Sc Sc O Sc O O Sc O O O", "tags": "0100111100100001010001101111000100100000111011001000101111110001101011012121122222111221122212221112111211211122221211112111212221121222222121111111111111111111111111", "positions_angstrom": [[7.958, 3.794, 7.768], [6.335, 8.746, 10.168], [5.118, 6.359, 5.468], [9.864, 5.05, 6.217], [3.005, 9.464, 9.749], [1.096, 2.636, 10.051], [4.466, 4.007, 10.338], [8.547, 9.208, 11.964], [9.252, 0.925, 7.919], [0.346, 1.408, 5.786], [4.223, 2.926, 11.516], [6.62, 9.999, 7.781], [1.799, 3.466, 8.73], [5.679, 4.941, 7.556], [5.818, 0.955, 5.608], [0.85, 7.34, 11.997], [1.825, 1.175, 6.463], [7.415, 8.163, 11.216], [1.164, 7.209, 6.674], [4.845, 2.131, 6.159], [5.746, 4.946, 5.924], [5.992, 3.733, 9.802], [8.22, 1.216, 13.158], [1.703, 10.051, 6.469], [3.828, 2.307, 12.954], [6.345, 9.604, 13.052], [5.581, 6.618, 13.294], [5.618, 5.009, 13.265], [5.318, 7.782, 7.797], [0.31, 5.913, 7.248], [3.46, 8.271, 6.122], [3.875, 0.68, 13.125], [8.858, 8.914, 8.948], [5.643, 9.071, 8.73], [3.479, 8.154, 10.574], [2.117, 8.838, 8.548], [7.311, 4.863, 5.459], [4.976, 3.59, 5.407], [1.847, 2.175, 7.751], [2.095, 8.552, 6.949], [9.476, 7.517, 9.531], [10.497, 0.858, 11.884], [8.364, 0.674, 10.39], [9.296, 1.217, 6.289], [0.216, 7.71, 10.537], [3.298, 3.832, 9.222], [4.357, 10.012, 9.048], [9.771, 6.56, 8.274], [8.244, 7.0, 10.426], [6.4, 3.652, 8.24], [5.002, 7.804, 6.197], [8.697, 2.614, 5.713], [1.988, 6.212, 11.607], [8.28, 0.032, 5.74], [0.272, 0.04, 9.525], [1.594, 8.611, 12.652], [4.397, 5.584, 10.759], [9.211, 10.477, 9.172], [8.89, 0.392, 11.92], [6.792, 3.02, 18.635], [6.719, 10.214, 6.144], [3.318, 1.574, 5.886], [5.481, 2.404, 7.669], [2.469, 2.931, 13.473], [0.979, 1.052, 10.548], [8.514, 4.124, 6.271], [2.413, 0.229, 10.618], [6.064, 8.851, 5.52], [5.485, 4.11, 14.618], [6.824, 7.203, 12.404], [1.253, 4.799, 7.981], [3.478, 6.759, 11.377], [6.674, 3.135, 21.583], [9.498, 10.074, 19.234], [8.138, 3.132, 22.975], [9.0, 3.531, 17.084], [10.526, 4.654, 19.716], [1.42, 6.635, 21.586], [1.421, 10.139, 21.582], [1.423, 3.138, 21.592], [9.396, 10.148, 21.385], [4.184, 8.389, 23.342], [8.048, 10.972, 18.37], [9.771, 6.435, 17.102], [5.231, 1.27, 19.718], [6.991, 4.88, 23.405], [4.148, 10.149, 21.386], [1.784, 8.534, 17.866], [1.735, 2.548, 16.607], [4.183, 4.887, 23.352], [5.56, 8.383, 21.876], [8.143, 6.632, 22.974], [1.58, 6.569, 18.358], [1.746, 8.388, 23.395], [9.399, 3.136, 21.393], [5.554, 1.385, 21.875], [4.742, 3.359, 19.19], [3.728, 7.446, 17.33], [0.344, 8.446, 19.662], [0.305, 1.388, 21.877], [2.778, 10.486, 17.914], [5.668, 10.72, 14.379], [4.301, 9.914, 19.308], [6.996, 8.383, 23.401], [6.932, 6.806, 19.279], [8.031, 5.399, 16.6], [8.143, 10.136, 22.972], [9.063, 3.271, 19.056], [10.18, 1.482, 19.641], [1.404, 8.218, 15.862], [2.893, 6.635, 22.972], [6.67, 10.134, 21.586], [2.891, 3.136, 22.98], [9.43, 4.887, 23.349], [9.853, 3.525, 14.31], [1.739, 1.385, 23.404], [6.581, 6.658, 17.346], [2.711, 2.396, 19.177], [5.451, 9.94, 17.717], [3.547, 4.782, 18.366], [9.43, 1.384, 23.35], [9.636, 8.929, 14.802], [5.524, 5.173, 19.821], [10.521, 6.882, 15.093], [6.988, 1.385, 23.401], [9.506, 0.975, 15.743], [4.181, 1.388, 23.348], [1.742, 4.889, 23.406], [0.308, 8.388, 21.873], [6.43, 1.22, 17.668], [10.097, 6.531, 19.071], [0.307, 4.884, 21.881], [2.921, 8.503, 19.582], [9.398, 6.638, 21.389], [9.435, 8.389, 23.342], [4.15, 6.633, 21.389], [2.892, 10.14, 22.97], [4.148, 3.14, 21.394], [5.555, 4.881, 21.88], [6.884, 9.438, 15.569], [6.672, 6.631, 21.59], [8.408, 2.399, 14.83], [8.417, 8.09, 19.212], [8.26, 5.312, 18.93], [5.124, 2.607, 13.996], [2.697, 9.634, 13.875], [10.621, 9.816, 17.492], [10.497, 10.122, 15.695], [5.464, 8.198, 19.768], [4.352, 4.681, 15.581], [1.35, 10.73, 14.897], [7.658, 8.364, 14.165], [4.447, 2.233, 17.34], [7.0, 4.05, 15.27], [2.788, 1.769, 17.66], [10.378, 6.714, 13.106], [5.407, 8.303, 16.365], [2.977, 5.636, 16.654], [1.383, 5.386, 15.405], [1.199, 3.472, 14.828], [4.145, 7.17, 12.813], [4.237, 9.515, 15.149], [3.608, 6.603, 19.361], [5.9, 7.172, 14.748], [8.49, 6.5, 15.013], [6.738, 1.485, 15.741]]}, "run_times": ["melt and quench of 2 cells with the learned potential PET-MAD, 64 runs (166 atoms): 2,687 to 6,491 s each on 4 vCPUs (AMD EPYC, Intel Xeon).", "r²SCAN relaxation, 128 runs (166 atoms): 112 to 1,077 s each on 16 vCPUs (AMD EPYC, Intel Xeon).", "HSE06 single point, 4 runs (166 atoms): 555 to 1,062 s each on 16 vCPUs (AMD EPYC, Intel Xeon)."]}